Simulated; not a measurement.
{"formula": "HfTe5", "space_group": "Cmcm", "property": "Seebeck coefficient against doping and temperature", "of": {"carriers": "electrons"}, "method": {"name": "Boltzmann equation at a constant relaxation time, on HSE06's bands with spin–orbit coupling, as our own script fitted them to its levels and r²SCAN's", "program": "The DFT code and BoltzTraP2 26.3.1", "known_error": "In our tests on five undoped semimetals at 300 K, it had the wrong sign in two, and missed the measured coefficients by 8 to 79 μV/K, while it gave another, Fe₂VAl, a false gap of about 1 eV. In later tests with the DFT code on ScAs and WSi₂, whose bands overlap by over 1 eV, it had the right signs, and missed their small coefficients by up to 7 μV/K. In our tests on 16 doped crystals with gaps under 1 eV in r²SCAN, it missed 66 measured coefficients by 20 μV/K in the median, and nine in ten by under 70. Our checks add no k-points between the lines that a note describes, so a value can occasionally be off by several times what they show, above all where many bands cross near an edge, as in a supercell."}, "notes": ["Each mass is that of one parabolic band with as many electrons and the same conductivity or Seebeck coefficient. Those are of the electrons alone, and count the undoped crystal's own among them.", "While one sign of carrier conducts, the coefficient depends on how the relaxation time changes with energy, and not on its length. The second set of values has scattering in proportion to the density of states, which in doped crystals missed measurements by more, nearly always falling short, and sometimes had the wrong sign.", "The highest power factor is sought among the dopings of 10¹⁷ to 10²¹ per cm³ that give the coefficient the carriers' own sign, and leave the Fermi level within 0.5 eV of the gap.", "Doping only moves the Fermi level in the static crystal's bands, which is crude at 10²¹ per cm³. Phonon drag and polarons are left out, and whether the crystal can be so doped or so heated isn't calculated."], "caution": "Some of these results are doubtful; see the notes after them.", "structure": {"cell": {"a": 3.997, "b": 14.731, "c": 13.71}, "sites": [["Hf", "4c", 0, 0.184, 0.25], ["Te", "4c", 0, 0.8335, 0.25], ["Te", "8f", 0, 0.2891, 0.0657], ["Te", "8f", 0, 0.4294, 0.6495]], "relaxed_in": "r²SCAN+rVV10", "starting_structure": "a measured one from the Crystallography Open Database"}, "values": {"net_doping_per_cm3": [1e+18, 1e+19, 1e+20, 1e+21], "seebeck_coefficient_microvolt_per_K": {"300 K": [-161, -246, -148, -53], "600 K": [-96, -167, -234, -88], "900 K": [-65, -89, -208, -110]}, "seebeck_coefficient_with_scattering_by_density_of_states_microvolt_per_K": {"300 K": [null, -125, -15, -48], "600 K": [49, 26, -67, -56], "900 K": [64, 58, -8, -64]}, "seebeck_coefficient_by_axis_microvolt_per_K": {"a": {"300 K": [-137, -234, -129, -48], "600 K": [-59, -128, -213, -80], "900 K": [-21, -43, -176, -102]}, "b": {"300 K": [null, null, null, null], "600 K": [null, null, null, null], "900 K": [null, null, null, null]}, "c": {"300 K": [-213, -268, -175, -58], "600 K": [-154, -222, -258, -95], "900 K": [-127, -150, -242, -117]}}, "conductivity_over_relaxation_time_1e18_per_ohm_m_s": {"300 K": [0.96, 3.1, 24, 170], "600 K": [5.5, 6.1, 21, 150], "900 K": [14, 14, 22, 140]}, "conductivity_over_relaxation_time_by_axis_1e18_per_ohm_m_s": {"a": {"300 K": [1.9, 5.9, 43, 240], "600 K": [10, 11, 34, 220], "900 K": [25, 25, 35, 190]}, "b": {"300 K": [null, null, null, null], "600 K": [null, null, null, null], "900 K": [null, null, null, null]}, "c": {"300 K": [0.91, 3.2, 30, 260], "600 K": [6.3, 7.3, 28, 240], "900 K": [17, 18, 31, 220]}}, "undoped_seebeck_coefficient_microvolt_per_K": {"300 K": -88, "600 K": -88, "900 K": -63}, "undoped_seebeck_coefficient_with_scattering_by_density_of_states_microvolt_per_K": {"300 K": 69, "600 K": 52, "900 K": 64}, "undoped_seebeck_coefficient_by_axis_microvolt_per_K": {"a": {"300 K": -65, "600 K": -51, "900 K": -18}, "b": {"300 K": null, "600 K": null, "900 K": null}, "c": {"300 K": -141, "600 K": -145, "900 K": -125}}, "undoped_conductivity_over_relaxation_time_1e18_per_ohm_m_s": {"300 K": 0.88, "600 K": 5.5, "900 K": 14}, "undoped_conductivity_over_relaxation_time_by_axis_1e18_per_ohm_m_s": {"a": {"300 K": 1.8, "600 K": 10, "900 K": 25}, "b": {"300 K": null, "600 K": null, "900 K": null}, "c": {"300 K": 0.8, "600 K": 6.3, "900 K": 17}}, "undoped_carriers_of_each_sign_per_cm3": {"300 K": 1.6e+18, "600 K": 1.3e+19, "900 K": 4e+19}, "fermi_level_above_the_conduction_band_bottom_eV": {"300 K": [-0.05, 0.0, 0.09, 0.22], "600 K": [-0.08, -0.06, 0.03, 0.22], "900 K": [-0.11, -0.1, -0.03, 0.2]}, "conductivity_mass_in_electron_masses": {"300 K": [0.095, 0.096, 0.12, 0.17], "600 K": [0.13, 0.13, 0.14, 0.18], "900 K": [0.16, 0.16, 0.17, 0.2]}, "seebeck_mass_in_electron_masses": {"300 K": [0.72, 0.75, 1.3, 1.8], "600 K": [1.4, 1.4, 1.5, 1.5], "900 K": [1.5, 1.5, 1.5, 1.4]}, "highest_power_factor_over_relaxation_time_1e10_W_per_m_K2_s": {"300 K": 88, "600 K": 170, "900 K": 200}, "doping_at_that_power_factor_per_cm3": {"300 K": 4e+20, "600 K": 4e+20, "900 K": 5e+20}, "seebeck_coefficient_at_that_power_factor_microvolt_per_K": {"300 K": -106, "600 K": -154, "900 K": -159}, "gap_of_these_bands_eV": 0.06}, "ground_state": {"method": "r²SCAN+rVV10", "program": "dft", "energy_above_hull_meV_per_atom": 0, "magnetic_order": "none"}, "notes_on_the_results": {"notes": ["The bands are r²SCAN's, corrected by a fit to HSE06's own levels at 48 k-points. Near the edges the fit misses a point that is left out of it by about 12 meV, on average.", "The bands have a gap of 0.06 eV, against next to no gap or overlap in r²SCAN with spin–orbit coupling. A narrow gap or an overlap can change much with the method, and these results with it.", "The sums count the calculated bands' states within 1.2 eV of the band edges, with BoltzTraP2's limit on the Fermi function's argument (fd._FD_XMAX) set to 60. For the second set, our script finds the mean squared velocity at each energy in bins of 0.005 meV, on up to eight randomly shifted k-meshes.", "BoltzTraP2 interpolated the bands from 2,605 k-points that symmetry leaves distinct, and misses further points near the edges by about 5 meV. The crystal's lattice planes lie up to 13.7 Å apart, so each k-point near a band edge was put on a line of 16 across the zone, at right angles to those planes. As a check, the sums were repeated with lines of half as many, and with a Fourier series that is smoother from one line to the next, and on a coarser mesh of the interpolated bands, each time with other random shifts. That changes the given tables of Seebeck coefficients and conductivities by 5% or less, with a coefficient's size taken as at least 86 μV/K and at most 500. Any that it changes by over 5%, or doesn't give, is null, as is an axis's coefficient wherever its conductivity is. So is any mass or power factor that rests on one, or itself changes by over 10%, or whose best doping isn't settled. The values along an axis are null wherever it conducts under 2% as well as the best, since the fit's errors of a few meV can exceed the bands' own dispersion along it.", "If the real crystal has a gap, even HSE06 may leave it too narrow or closed, since the structure was relaxed without one, which can move the bonds that set it.", "The undoped crystal's own electrons and holes change the coefficient by 10 μV/K or more up to 10¹⁹ per cm³ at 300 K, up to 10²⁰ at 600 K and up to 10²⁰ at 900 K, and the second set's often at heavier doping and lower temperature too. Those values hang on the gap, and on giving electrons and holes the same relaxation time.", "The undoped values hang on the gap, and the coefficient above all on the assumption that electrons and holes have the same relaxation time. At 300, 600 and 900 K the two sets disagree even in its sign, so the bands alone don't settle it.", "The values without an axis are for grains of all orientations side by side. It can conduct under 5% as well along b as it does at best, so the coefficient there is of little use, and a few carriers of the other sign can set it.", "The remaining notes are on the crystal's structure and ground state.", "The ground state's bands, in r²SCAN+rVV10, touch or overlap only slightly, and that functional can close a real gap."]}, "run_times": {"this_property": ["r²SCAN single point (12 atoms, 24 k-points): 14 s on 4 vCPUs (Intel Xeon).", "r²SCAN single point (12 atoms, 240 k-points): 9 s on 16 vCPUs (AMD EPYC).", "r²SCAN single point with band energies, 4 runs (12 atoms, 180 k-points): from 8 s (bands at 11 k-points) to 38 s (bands at 375 k-points) on 16 vCPUs (AMD EPYC), summing to 71 s.", "r²SCAN+SOC single point with band energies, 44 runs (12 atoms, 225 k-points): from 38 s (bands at 6 k-points) to 10 min (bands at 70 k-points) on 16 vCPUs, summing to 2.3 h.", "Gaussian-process model of a hybrid's correction to the bands, 4 runs: 1 to 2 s each on 4 vCPUs (AMD EPYC), summing to 7 s.", "HSE06+SOC single point with band energies, 7 runs (12 atoms, 12 k-points, bands at 6 k-points, light settings): 97 s to 2.3 min each on 32 vCPUs (AMD EPYC), summing to 14 min.", "BoltzTraP2, band interpolation and Boltzmann transport, 4 runs (12 atoms, 10 bands): from 45 s (1,821 irreducible k-points) to 86 s (2,605 irreducible k-points) on 4 vCPUs, summing to 4.2 min.", "Together these used 44 vCPU-hours."]}}